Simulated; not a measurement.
{"formula": "C20H24BrNO3", "space_group": "P1", "property": "electric field gradients and quadrupole couplings", "method": {"name": "r²SCAN+rVV10", "program": "dft", "known_error": "In our tests on 74 crystals, 83 quadrupole couplings of various elements lay typically 10% from the measured ones, and within 25% four times in five, though small ones can be far off."}, "notes": ["The gradients are for atoms at rest. Vzz is the tensor's principal value of largest size. A coupling is the size of eQVzz/h, for the isotope's tabulated quadrupole moment Q (Stone, IAEA, INDC(NDS)-0833, 2021). A site's number counts its element's sites in the structure's order.", "Our tests had no ²H, and no ¹⁴N in a molecule. Where water or a CH₃, NH₃ or NH₄ group turns, a measured coupling is an average, and can be far smaller.", "The remaining notes are on the crystal's structure and ground state.", "In a crystal of molecules, the gap in r²SCAN+rVV10 was typically 35 to 45% narrower than by G₀W₀ in our tests."], "caution": "Some of these results are doubtful; see the notes after them.", "structure": {"cell": {"a": 4.95, "b": 5.403, "c": 17.38, "alpha": 99.06, "beta": 93.09, "gamma": 100.44}, "sites": [["C", "1a", 0, 0, 0], ["C", "1a", -0.0076, 0.9726, 0.5413], ["C", "1a", 0.0329, 0.1124, 0.6174], ["C", "1a", 0.06, 0.2915, 0.8981], ["C", "1a", 0.1227, 0.7649, 0.522], ["C", "1a", 0.2029, 0.0453, 0.6733], ["C", "1a", 0.2938, 0.6967, 0.5773], ["C", "1a", 0.3294, 0.8377, 0.6524], ["C", "1a", 0.3923, 0.8293, 0.3233], ["C", "1a", 0.5366, 0.2292, 0.4247], ["C", "1a", 0.632, 0.0362, 0.3613], ["C", "1a", 0.6902, 0.2378, 0.2417], ["C", "1a", 0.7394, 0.5291, 0.1396], ["C", "1a", 0.7987, 0.8329, 0.0426], ["C", "1a", 0.7982, 0.1674, 0.3051], ["C", "1a", 0.8192, 0.0467, 0.4826], ["C", "1a", 0.8586, 0.1313, 0.9426], ["C", "1a", 0.8719, 0.3782, 0.1915], ["C", "1a", 0.9154, 0.4263, 0.8422], ["C", "1a", 0.942, 0.6987, 0.0987], ["H", "1a", 0.0621, 0.5493, 0.8132], ["H", "1a", 0.0784, 0.8417, 0.1425], ["H", "1a", 0.0759, 0.5847, 0.0672], ["H", "1a", 0.0899, 0.6533, 0.4639], ["H", "1a", 0.1374, 0.1442, 0.0433], ["H", "1a", 0.1324, 0.883, 0.9687], ["H", "1a", 0.1845, 0.1682, 0.8659], ["H", "1a", 0.206, 0.4328, 0.94], ["H", "1a", 0.2345, 0.1513, 0.7323], ["H", "1a", 0.2633, 0.9087, 0.2846], ["H", "1a", 0.2682, 0.7531, 0.3669], ["H", "1a", 0.3965, 0.5372, 0.5621], ["H", "1a", 0.4682, 0.6735, 0.2892], ["H", "1a", 0.4695, 0.2089, 0.227], ["H", "1a", 0.5909, 0.3903, 0.0974], ["H", "1a", 0.6075, 0.6386, 0.1739], ["H", "1a", 0.6665, 0.9487, 0.0746], ["H", "1a", 0.6582, 0.6899, -0.0005], ["H", "1a", 0.7151, 0.9878, 0.9006], ["H", "1a", 0.731, 0.2533, 0.9739], ["H", "1a", 0.7811, 0.2877, 0.7971], ["H", "1a", 0.7864, 0.5454, 0.8738], ["H", "1a", 0.9299, 0.2723, 0.632], ["H", "1a", 1.0192, 0.2187, 0.3207], ["O", "1a", 0.1173, 0.3707, 0.1915], ["O", "1a", 0.367, 0.3576, 0.4124], ["O", "1a", 0.8142, 0.9259, 0.409], ["N", "1a", 0.6684, 0.2216, 0.4958], ["Br", "1a", 0.5526, 0.7356, 0.7291]], "relaxed_in": "r²SCAN+rVV10", "starting_structure": "a measured one from the Crystallography Open Database"}, "values": {"sites": {"C1": {"Vzz_1e21_V_per_m2": -0.4, "asymmetry": 0.23}, "C2": {"Vzz_1e21_V_per_m2": 1.79, "asymmetry": 0.94}, "C3": {"Vzz_1e21_V_per_m2": 3.37, "asymmetry": 0.1}, "C4": {"Vzz_1e21_V_per_m2": -0.35, "asymmetry": 0.58}, "C5": {"Vzz_1e21_V_per_m2": 3.51, "asymmetry": 0.12}, "C6": {"Vzz_1e21_V_per_m2": 2.52, "asymmetry": 0.25}, "C7": {"Vzz_1e21_V_per_m2": 2.87, "asymmetry": 0.33}, "C8": {"Vzz_1e21_V_per_m2": -3.77, "asymmetry": 0.41}, "C9": {"Vzz_1e21_V_per_m2": 1.5, "asymmetry": 0.21}, "C10": {"Vzz_1e21_V_per_m2": 3.76, "asymmetry": 0.34}, "C11": {"Vzz_1e21_V_per_m2": 4.47, "asymmetry": 0.03}, "C12": {"Vzz_1e21_V_per_m2": 2.72, "asymmetry": 0.44}, "C13": {"Vzz_1e21_V_per_m2": -0.4, "asymmetry": 0.56}, "C14": {"Vzz_1e21_V_per_m2": -0.25, "asymmetry": 0.56}, "C15": {"Vzz_1e21_V_per_m2": 3.65, "asymmetry": 0.62}, "C16": {"Vzz_1e21_V_per_m2": -4.08, "asymmetry": 0.65}, "C17": {"Vzz_1e21_V_per_m2": -0.33, "asymmetry": 0.3}, "C18": {"Vzz_1e21_V_per_m2": 5.12, "asymmetry": 0.19}, "C19": {"Vzz_1e21_V_per_m2": 0.45, "asymmetry": 0.26}, "C20": {"Vzz_1e21_V_per_m2": -0.54, "asymmetry": 0.95}, "H1": {"Vzz_1e21_V_per_m2": 2.78, "asymmetry": 0.02, "isotope": "2H", "quadrupole_coupling_size_MHz": 0.192, "highest_NQR_line_MHz": 0.145}, "H2": {"Vzz_1e21_V_per_m2": 2.72, "asymmetry": 0.03, "isotope": "2H", "quadrupole_coupling_size_MHz": 0.188, "highest_NQR_line_MHz": 0.142}, "H3": {"Vzz_1e21_V_per_m2": 2.75, "asymmetry": 0.02, "isotope": "2H", "quadrupole_coupling_size_MHz": 0.19, "highest_NQR_line_MHz": 0.144}, "H4": {"Vzz_1e21_V_per_m2": 2.89, "asymmetry": 0.03, "isotope": "2H", "quadrupole_coupling_size_MHz": 0.2, "highest_NQR_line_MHz": 0.151}, "H5": {"Vzz_1e21_V_per_m2": 2.69, "asymmetry": 0.02, "isotope": "2H", "quadrupole_coupling_size_MHz": 0.186, "highest_NQR_line_MHz": 0.141}, "H6": {"Vzz_1e21_V_per_m2": 2.71, "asymmetry": 0.03, "isotope": "2H", "quadrupole_coupling_size_MHz": 0.187, "highest_NQR_line_MHz": 0.142}, "H7": {"Vzz_1e21_V_per_m2": 2.71, "asymmetry": 0.03, "isotope": "2H", "quadrupole_coupling_size_MHz": 0.188, "highest_NQR_line_MHz": 0.142}, "H8": {"Vzz_1e21_V_per_m2": 2.73, "asymmetry": 0.02, "isotope": "2H", "quadrupole_coupling_size_MHz": 0.189, "highest_NQR_line_MHz": 0.142}, "H9": {"Vzz_1e21_V_per_m2": 2.9, "asymmetry": 0.07, "isotope": "2H", "quadrupole_coupling_size_MHz": 0.2, "highest_NQR_line_MHz": 0.154}, "H10": {"Vzz_1e21_V_per_m2": 2.82, "asymmetry": 0.04, "isotope": "2H", "quadrupole_coupling_size_MHz": 0.195, "highest_NQR_line_MHz": 0.148}, "H11": {"Vzz_1e21_V_per_m2": 2.88, "asymmetry": 0.06, "isotope": "2H", "quadrupole_coupling_size_MHz": 0.199, "highest_NQR_line_MHz": 0.152}, "H12": {"Vzz_1e21_V_per_m2": 2.76, "asymmetry": 0.06, "isotope": "2H", "quadrupole_coupling_size_MHz": 0.19, "highest_NQR_line_MHz": 0.146}, "H13": {"Vzz_1e21_V_per_m2": 2.84, "asymmetry": 0.03, "isotope": "2H", "quadrupole_coupling_size_MHz": 0.196, "highest_NQR_line_MHz": 0.149}, "H14": {"Vzz_1e21_V_per_m2": 2.71, "asymmetry": 0.08, "isotope": "2H", "quadrupole_coupling_size_MHz": 0.187, "highest_NQR_line_MHz": 0.144}, "H15": {"Vzz_1e21_V_per_m2": 2.69, "asymmetry": 0.05, "isotope": "2H", "quadrupole_coupling_size_MHz": 0.186, "highest_NQR_line_MHz": 0.142}, "H16": {"Vzz_1e21_V_per_m2": 2.71, "asymmetry": 0.06, "isotope": "2H", "quadrupole_coupling_size_MHz": 0.187, "highest_NQR_line_MHz": 0.143}, "H17": {"Vzz_1e21_V_per_m2": 2.72, "asymmetry": 0.02, "isotope": "2H", "quadrupole_coupling_size_MHz": 0.188, "highest_NQR_line_MHz": 0.142}, "H18": {"Vzz_1e21_V_per_m2": 2.71, "asymmetry": 0.03, "isotope": "2H", "quadrupole_coupling_size_MHz": 0.187, "highest_NQR_line_MHz": 0.142}, "H19": {"Vzz_1e21_V_per_m2": 2.71, "asymmetry": 0.02, "isotope": "2H", "quadrupole_coupling_size_MHz": 0.187, "highest_NQR_line_MHz": 0.142}, "H20": {"Vzz_1e21_V_per_m2": 2.73, "asymmetry": 0.03, "isotope": "2H", "quadrupole_coupling_size_MHz": 0.189, "highest_NQR_line_MHz": 0.143}, "H21": {"Vzz_1e21_V_per_m2": 2.78, "asymmetry": 0.02, "isotope": "2H", "quadrupole_coupling_size_MHz": 0.192, "highest_NQR_line_MHz": 0.145}, "H22": {"Vzz_1e21_V_per_m2": 2.79, "asymmetry": 0.03, "isotope": "2H", "quadrupole_coupling_size_MHz": 0.193, "highest_NQR_line_MHz": 0.146}, "H23": {"Vzz_1e21_V_per_m2": 2.83, "asymmetry": 0.04, "isotope": "2H", "quadrupole_coupling_size_MHz": 0.195, "highest_NQR_line_MHz": 0.149}, "H24": {"Vzz_1e21_V_per_m2": 2.66, "asymmetry": 0.03, "isotope": "2H", "quadrupole_coupling_size_MHz": 0.184, "highest_NQR_line_MHz": 0.139}, "O1": {"Vzz_1e21_V_per_m2": -17.6, "asymmetry": 0.25, "isotope": "17O", "quadrupole_coupling_size_MHz": 10.9, "highest_NQR_line_MHz": 3.23}, "O2": {"Vzz_1e21_V_per_m2": -14.9, "asymmetry": 0.05, "isotope": "17O", "quadrupole_coupling_size_MHz": 9.25, "highest_NQR_line_MHz": 2.77}, "O3": {"Vzz_1e21_V_per_m2": 14.7, "asymmetry": 0.59, "isotope": "17O", "quadrupole_coupling_size_MHz": 9.08, "highest_NQR_line_MHz": 2.57}, "N": {"Vzz_1e21_V_per_m2": -6.65, "asymmetry": 0.26, "isotope": "14N", "quadrupole_coupling_size_MHz": 3.29, "highest_NQR_line_MHz": 2.68}, "Br": {"Vzz_1e21_V_per_m2": 73.0, "asymmetry": 0.12, "Vzz_axis": "towards a neighbouring C", "isotope": "79Br", "quadrupole_coupling_size_MHz": 545, "highest_NQR_line_MHz": 273}}}, "ground_state": {"method": "r²SCAN+rVV10", "program": "dft", "energy_above_hull_meV_per_atom": 188, "magnetic_order": "none"}, "notes_on_the_results": {"notes": ["By Löwdin's projections, Br's p orbital along the axis of Vzz holds 1.20 electrons, and the two across it 1.93 each on average. These counts move charge from anions to cations, so they compare only between sites with like neighbours, and to about 0.03 electron. In our tests such counts followed large changes of a gradient, but not always those of about 10%.", "Where the asymmetry is near 1, Vzz's sign and axis say little.", "The remaining notes are on the crystal's structure and ground state.", "Its volume ends 9% smaller than in the measured structure from which it began. The calculation leaves out thermal and zero-point expansion."]}, "run_times": {"this_property": ["r²SCAN+rVV10 single point with electric field gradients (49 atoms, 98 k-points): 58 s on 16 vCPUs (Intel Xeon).", "r²SCAN+rVV10 single point (49 atoms, 98 k-points): 56 s on 16 vCPUs (AMD EPYC).", "Together these used 30 vCPU-minutes."]}}